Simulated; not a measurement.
{"formula": "Zn7P10", "space_group": "Fdd2", "property": "electric field gradients and quadrupole couplings", "method": {"name": "r²SCAN", "program": "dft", "known_error": "In our tests on 74 crystals, 83 quadrupole couplings of various elements lay typically 10% from the measured ones, and within 25% four times in five, though small ones can be far off."}, "notes": ["The gradients are for atoms at rest. Vzz is the tensor's principal value of largest size. A coupling is the size of eQVzz/h, for the isotope's tabulated quadrupole moment Q (Stone, IAEA, INDC(NDS)-0833, 2021). A site's number counts its element's sites in the structure's order.", "The remaining notes are on the crystal's structure and ground state.", "The gap in r²SCAN is typically 20 to 30% too narrow, by our tests."], "caution": "Some of these results are doubtful; see the notes after them.", "structure": {"cell": {"a": 21.507, "b": 26.074, "c": 4.36}, "sites": [["Zn", "8a", 0, 0, 0], ["Zn", "16b", 0.0002, 0.2019, 0.4709], ["Zn", "16b", 0.1117, 0.2896, 0.6666], ["Zn", "16b", 0.1204, 0.4226, 0.2698], ["P", "16b", 0.036, 0.1376, 0.821], ["P", "16b", 0.0416, 0.0611, 0.6375], ["P", "16b", 0.0439, 0.4402, 0.8615], ["P", "16b", 0.0497, 0.3696, 0.5967], ["P", "16b", 0.0798, 0.2482, 0.2149]], "relaxed_in": "r²SCAN", "starting_structure": "a calculated one from the Materials Cloud three-dimensional crystals database, as copied in the data set Massive Atomic Diversity"}, "values": {"sites": {"Zn1": {"Vzz_1e21_V_per_m2": 5.46, "asymmetry": 0.28, "Vzz_axis": "along a", "isotope": "67Zn", "quadrupole_coupling_size_MHz": 16.1, "highest_NQR_line_MHz": 4.76}, "Zn2": {"Vzz_1e21_V_per_m2": 8.07, "asymmetry": 0.24, "Vzz_axis": "at 78° to its shortest bond (to P)", "isotope": "67Zn", "quadrupole_coupling_size_MHz": 23.8, "highest_NQR_line_MHz": 7.06}, "Zn3": {"Vzz_1e21_V_per_m2": -8.09, "asymmetry": 0.48, "Vzz_axis": "at 17° to its shortest bond (to P)", "isotope": "67Zn", "quadrupole_coupling_size_MHz": 23.9, "highest_NQR_line_MHz": 6.88}, "Zn4": {"Vzz_1e21_V_per_m2": 3.47, "asymmetry": 0.58, "Vzz_axis": "at 74° to its shortest bond (to P)", "isotope": "67Zn", "quadrupole_coupling_size_MHz": 10.2, "highest_NQR_line_MHz": 2.9}, "P1": {"Vzz_1e21_V_per_m2": -8.71, "asymmetry": 0.82}, "P2": {"Vzz_1e21_V_per_m2": -7.08, "asymmetry": 0.94}, "P3": {"Vzz_1e21_V_per_m2": 7.76, "asymmetry": 0.81}, "P4": {"Vzz_1e21_V_per_m2": 7.17, "asymmetry": 0.8}, "P5": {"Vzz_1e21_V_per_m2": 2.18, "asymmetry": 0.64}}}, "ground_state": {"method": "r²SCAN", "program": "dft", "energy_above_hull_meV_per_atom": 71, "magnetic_order": "none"}, "notes_on_the_results": {"notes": ["Where the asymmetry is near 1, Vzz's sign and axis say little."]}, "run_times": {"this_property": ["r²SCAN single point with electric field gradients (34 atoms, 81 k-points): 26 s on 16 vCPUs (AMD EPYC)."]}}